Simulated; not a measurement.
{"film": "amorphous InGaZnO₄ of low density (4.75 g/cm³)", "defect": "an added O₂ molecule", "series": "O₂ molecules in amorphous InGaZnO₄ of low density (4.75 g/cm³), from site to site", "method": "Plane-wave PAW DFT in our DFT code, at the one k-point (¼, ¼, ¼) and at the film's own fixed lattice. r²SCAN found the structures, with the middle of a smooth cutoff at 330 eV in the searches and then at 540 eV. HSE06, DD-PBE0 and HISS are single points at those structures, at 510 eV. DD-PBE0 has 1/ε∞ = 0.337 of exact exchange, by the film's calculated ε∞, and HISS is a double range-separated hybrid. An even number of electrons was relaxed without spin, and then tested for a lower magnetic state in r²SCAN, but not in the hybrids. \"HSE06, relaxed\" is no single point, but has each structure converged again in HSE06. At each charge DFT relaxed starting structures about the site. Where a first round of those gave a form of the wanted sort, with an even number of electrons, a learned potential proposed more. The lowest form of that sort was taken, which needn't be the lowest in the cell. Where hops were searched, it then settled, step by step, into any lower minimum that it reaches with its charge kept, either over less than 0.2 eV or, if that minimum is no hop away, by a way no higher than its lowest hop. The film wasn't annealed about it. The two added O stay bonded: as a molecule at 0, a superoxide at −1 and a peroxide at −2. Unlike other even forms, the molecule was relaxed with spin, as a triplet, and has to keep at least 1.4 of its spin of 2 on its own atoms. Two separate added O may lie lower, and so may the charge −4, as two oxide ions. The first starts lay within about 3.5 Å of the chosen O, and were followed wherever they relaxed to. No dispersion correction was added, which would lower a molecule's energy in the film. Its turning and rattling are treated as harmonic vibrations, which is crude in a wide void. A formation energy has the Fermi level at the same method's conduction edge, counts O from ½O₂ at rest, and has Kumagai and Oba's correction for a charge's images. A level (q/q′) is the Fermi level at which those charges' lowest forms tie. Unless they say otherwise, levels are counted from the same method's conduction edge in the perfect cell, with its atoms at rest, so a positive one is in the band. The valence edge is that cell's highest filled level, and a level under it means that the holes would rather be in the band. Two charges' forms may lie at different places, and what is calculated from both then includes the energy of that move. The edges are from a 2×2×2 mesh through Γ. Electrons that spread over more than a quarter of the atoms are the band's, and give no value. Atoms' charges and spins, lengths and harmonic wavenumbers are r²SCAN's, the last with all but the defect's own atoms held. A free energy adds the ideal gases, those atoms' modes and an O₂'s spin states, less the chosen O's three modes for each O of the film that those atoms include or replace, and no other change in the film's vibrations or edges. To see whether the glass itself had relaxed, each of r²SCAN's forms was undone and relaxed, which can miss a gain. A form one hop away wasn't, and may include one. It's the end of a hop that was recorded, and others may end lower. In, Ga and Zn count as bonded to O, F or N within 2.65, 2.35 and 2.5 Å, and to Cl within 0.35 more. Two anions are bonded within 2.1 Å, or 2.3 with Cl. A metal's count of O leaves out an added O₂. Its bond to O is broken or made if it passes that length by 0.15 Å on both sides. Coordinates are in Å from the middle of the defect's anions, or from the O that has most of a lone hole, as are a form's distances to the chosen site and to other forms. The film's change leaves out any atom that is added or taken out, with its bonds.", "film's_making": "The film is modelled by 8 cubic, periodic and stoichiometric cells of 168 atoms, with no surface and no hydrogen of their own. A learned potential cooled each from a melt, at 10 K/ps from 1,900 to 700 K, in a swollen box that it then released, which left it less dense, with wider voids. r²SCAN relaxed the cells to zero pressure, though a cube keeps a shear stress of about 1 GPa, and aged them: it put a vacancy (neutral, and +2) or a proton at each O, or a hydride beside each metal atom, relaxed, undid that and relaxed again, and kept any form that was over 0.04 eV lower with no O–O or metal–metal bond. A wider search can still find lower ones. A sputtered or ALD film isn't made so, and its structure may differ.", "known_errors": "At 30 sites of ten such defects in three compositions, r²SCAN's search was repeated with up to twice the starts and other random shakes. Of their 55 forms, 51 kept their energy within 0.05 eV. The other four differed by 0.3 to 0.5 eV (20 to 35% of r²SCAN's mean gap), two each way, so a search can miss a lower form. In cells four times as large, relaxed again in r²SCAN at the lower cutoff and with no new search, 55 formation energies moved by 0.13 eV, and 39 levels by 0.12 (root mean squares; both about 9% of that gap). Those of charged added O, of two holes and of two trapped electrons moved by up to 0.5. At the same structures, 16 r²SCAN levels differed in VASP by 0.04 eV, and 47 formation energies by 0.08 (root mean squares; 3 and 6% of that gap). From each method's conduction edge, 27 two-electron levels of added O, and of N, F or Cl in an O's place, lay on average 0.60 eV higher in r²SCAN than in the RPA with G₀W₀'s edge, and 0.42 higher in HSE06 (20 and 14% of G₀W₀'s gap). DD-PBE0's and HISS's differed from the RPA's by 2 and 4% of it (root mean squares).", "lab_check": "No energy or level of this defect in an amorphous film was compared with a measurement, so those and their trends with composition are unchecked. We found no sound measured energy of a peroxide of In, Ga or Zn. In crystals, the enthalpies of making Li₂O₂, SrO₂ and BaO₂ from their metals' oxides and O₂ were compared with measured ones, at 298 K and with r²SCAN's harmonic modes. HSE06's were too high by 0.29 eV for each added O (a root mean square; 49% of their size), which misses our bar of 0.2 eV, DD-PBE0's by 49%, HISS's by 41% and r²SCAN's by 27%. HSE06's changes between metals were off by 17% of the measured changes, within our bar of 50%. HSE06's gap of amorphous InGaZnO₄ is 21% under measured ones, and DD-PBE0's and HISS's are 8 to 9% over.", "cell": {"atoms": "In24 Ga24 Zn24 O96", "side_Å": 13.74, "film's_density_g/cm³": 4.75}, "site": "cell 7, site 146, an O that was chosen beside its cell's widest void", "cell's_gap_eV": {"r²SCAN": 1.6, "HSE06": 2.69, "DD-PBE0": 4.22, "HISS": 3.55, "HSE06, relaxed": 2.76}, "calculated_static_permittivity_in_the_correction": 8.0, "charges": [{"charge": "0", "starting_structures": "28", "it_is": "a triplet O₂ molecule", "bonds": ["O–O at 1.206 Å"], "its_anions": [{"atom": "O", "its_metals_(and_how_many_O_each_has)": "none", "Bader_charge_e": 0.01, "spin": 0.99}, {"atom": "O", "its_metals_(and_how_many_O_each_has)": "none", "Bader_charge_e": -0.04, "spin": 0.95}], "from_the_chosen_site_Å": 4.86, "film's_change": {"furthest_move": "O by 0.09 Å"}, "atoms_within_3.5_Å_xyz": "O 0.07 -0.51 -0.31; O -0.07 0.51 0.31; Zn 2.02 -2.40 0.76; In 1.73 2.77 0.47; O 3.20 -1.15 -0.17; O 1.99 2.33 -1.51; O 2.37 -1.18 2.27", "its_own_atoms'_wavenumbers_cm⁻¹": [1599, 110, 76, 68, 41, 28], "formation_energy_eV": {"r²SCAN": -0.18, "HSE06": 0.01, "DD-PBE0": 0.01, "HISS": 0.0}, "to_add_for_a_free_energy_eV": {"against": "0.2 bar of O₂", "100 °C": 0.48, "250 °C": 0.65}}, {"charge": "−1", "starting_structures": "14, of which 1 shared their charge with a band, or had another spin on the molecule", "it_is": "a superoxide ion", "bonds": ["O–O at 1.325 Å"], "its_anions": [{"atom": "O", "its_metals_(and_how_many_O_each_has)": "Zn at 2.11 Å (4 O)", "Bader_charge_e": -0.36, "spin": 0.5}, {"atom": "O", "its_metals_(and_how_many_O_each_has)": "In at 2.20 Å (4 O)", "Bader_charge_e": -0.39, "spin": 0.44}], "from_the_chosen_site_Å": 4.36, "film's_change": {"furthest_move": "In by 0.71 Å", "move_over_0.5_Å": "1 In and 1 O", "bonds_broken": "1 In–O and 1 Ga–O"}, "atoms_within_3.5_Å_xyz": "O 0.24 -0.47 -0.40; O -0.24 0.47 0.40; Zn 1.22 -2.14 0.45; In 0.77 2.41 0.13; O 1.91 -1.06 2.01; O 2.75 1.51 0.34; O 2.93 -1.41 -0.36; Ga 3.25 -0.19 0.99; O 1.37 2.54 -1.86", "its_own_atoms'_wavenumbers_cm⁻¹": [1168, 391, 286, 175, 151, 109], "highest_filled_Kohn–Sham_level,_where_it's_over_the_valence_edge_and_lies_at_the_defect,_from_the_conduction_edge_eV": {"r²SCAN": -0.57, "HSE06": -1.8, "DD-PBE0": -3.41, "HISS": -2.85, "HSE06, relaxed": -1.64}, "formation_energy_eV": {"r²SCAN": -0.48, "HSE06": -0.42, "DD-PBE0": -0.98, "HISS": -0.8, "HSE06, relaxed": -0.47}, "of_which_the_images'_correction_in_r²SCAN_eV": 0.18, "to_add_for_a_free_energy_eV": {"against": "0.2 bar of O₂", "100 °C": 0.67}}, {"charge": "−2", "starting_structures": "40, of which 2 shared their charge with a band, or had no bond to hold it", "it_is": "a peroxide ion", "bonds": ["O–O at 1.474 Å"], "its_anions": [{"atom": "O", "its_metals_(and_how_many_O_each_has)": "Ga at 1.85 Å (3 O)", "Bader_charge_e": -0.66}, {"atom": "O", "its_metals_(and_how_many_O_each_has)": "Ga at 2.09 Å (4 O), In at 2.14 Å (4 O)", "Bader_charge_e": -0.71}], "from_the_chosen_site_Å": 3.23, "film's_change": {"furthest_move": "Ga by 0.96 Å", "move_over_0.5_Å": "1 Ga and 1 O", "bonds_broken": "1 Ga–O"}, "atoms_within_3.5_Å_xyz": "O -0.41 0.56 -0.25; O 0.41 -0.56 0.25; Ga 0.84 1.92 -0.38; Ga 1.68 -0.22 1.86; In 1.91 -1.58 -0.89; O 2.03 1.44 0.98; O 2.49 -1.72 1.15; O 1.52 1.97 -2.07; O 0.47 -0.47 3.19; O 1.40 -0.98 -2.79; O -0.05 3.44 0.35", "its_own_atoms'_wavenumbers_cm⁻¹": [887, 559, 441, 323, 276, 166], "highest_filled_Kohn–Sham_level,_where_it's_over_the_valence_edge_and_lies_at_the_defect,_from_the_conduction_edge_eV": {"r²SCAN": -0.24, "HSE06": -1.35, "DD-PBE0": -2.9, "HISS": -2.28, "HSE06, relaxed": -1.25}, "formation_energy_eV": {"r²SCAN": -0.44, "HSE06": -0.56, "DD-PBE0": -1.71, "HISS": -1.22, "HSE06, relaxed": -0.65}, "of_which_the_images'_correction_in_r²SCAN_eV": 0.64, "to_add_for_a_free_energy_eV": {"against": "0.2 bar of O₂", "100 °C": 0.76}}], "between_the_charges'_forms_in_r²SCAN_Å": {"0 and −1": 0.7, "0 and −2": 5.4, "−1 and −2": 4.9}, "levels_from_the_conduction_edge_eV": {"(0/−2)": {"r²SCAN": -0.13, "HSE06": -0.28, "DD-PBE0": -0.86, "HISS": -0.61}, "(0/−1)": {"r²SCAN": -0.3, "HSE06": -0.43, "DD-PBE0": -1.0, "HISS": -0.8}, "(−1/−2)": {"r²SCAN": 0.03, "HSE06": -0.13, "DD-PBE0": -0.73, "HISS": -0.42, "HSE06, relaxed": -0.18}}, "correlation_energy_U,_the_second_electron's_level_less_the_first's_eV": {"r²SCAN": 0.33, "HSE06": 0.3, "DD-PBE0": 0.27, "HISS": 0.39}, "stablest_of_these_charges_at_the_conduction_edge,_before_any_hop": {"r²SCAN": "−1", "HSE06": "−2", "DD-PBE0": "−2", "HISS": "−2"}, "those_methods_agree_on_it": false, "notes": ["At charge 0, relaxing in HSE06 led to another structure, with a move of 1.8 Å, so that has no value.", "At charge −2, in r²SCAN, the highest filled level lies over the conduction edge or within 0.3 eV of it, so in a larger cell the band may take its electrons."], "note_on_the_runs": "A run of rough relaxations has up to four, with the time of all and the steps of the longest.", "run_times": ["rough r²SCAN relaxations of a search, in our DFT code, 7 runs (170 atoms): 981 to 2,267 s each on 8 vCPUs (AMD EPYC, Intel Xeon).", "rough r²SCAN relaxations of a search, in our DFT code, 27 runs (168 to 170 atoms): 69 to 5,101 s each on 4 vCPUs (AMD EPYC, Intel Xeon).", "relaxations with a learned potential, and not DFT, 2 runs (170 atoms): 6 s each on one shared H100.", "r²SCAN relaxation and single point, in our DFT code (170 atoms): 2,125 s on 16 vCPUs (Intel Xeon).", "single points in HSE06, DD-PBE0, HISS, with the search for lower states, in our DFT code, 3 runs (170 atoms): 50 to 160 s each on one H100.", "HSE06 relaxation and single point, in our DFT code, 3 runs (170 atoms): 28 to 108 s each on one H100.", "r²SCAN force constants by finite differences, in our DFT code, 4 runs (168 to 170 atoms): 392 to 4,186 s each on 8 vCPUs (Intel Xeon).", "r²SCAN relaxation and single point, in our DFT code, 2 runs (170 atoms): 412 to 1,925 s each on 8 vCPUs (Intel Xeon).", "the molecule O₂ in each method, in our DFT code (2 atoms): 75 s on one H200.", "rough r²SCAN relaxations of a search, in our DFT code (168 atoms): 10 s on one H200.", "r²SCAN relaxation and single point, in our DFT code (168 atoms): 15 s on one H100.", "single points in HSE06, DD-PBE0, HISS, with the search for lower states, in our DFT code (168 atoms): 43 s on one H200.", "HSE06 relaxation and single point, in our DFT code (168 atoms): 26 s on one H200.", "single points in r²SCAN, HSE06, DD-PBE0, HISS, with the search for lower states, in our DFT code (168 atoms): 132 s on one H200.", "single points in HSE06, with the search for lower states, in our DFT code (168 atoms): 40 s on one H200."]}